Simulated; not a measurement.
{"material": "amorphous Ga₀.₆Si₀.₄O₁.₂₄N₀.₃₁ on 4H-SiC", "family": "amorphous insulators on GaN and silicon carbide", "design": {"channel": "4H-SiC", "host": "Ga", "guest": "Si", "share": 0.4, "nitrogen": 0.2}, "what": "one cell of amorphous Ga₀.₆Si₀.₄O₁.₂₄N₀.₃₁", "formula": "Ga29N15O59Si19", "method": "Quenched from the melt with the learned potential PET-MAD, which also gave the vibrations, and relaxed with its cell in r²SCAN (our DFT code). The gap with vibrations is from one snapshot, so its difference from the gap at rest is noisy. A gap is at Γ. It passes over one filled level for every 20 anions, and up to as many empty ones that are spread over fewer than ten atoms. The optical permittivity is from r²SCAN in VASP.", "check_against_measurements": {"summary": "Barriers for holes were compared with 18 photoemission values from three groups, mostly of simple oxides on GaN. A change of insulator within one group's values was 0.63 eV off, against 1.03 eV for predicting no change, but among the metal oxides alone it was hardly better than predicting no change. Barriers for electrons failed the same check (1.6 eV off, no better than no change), and oxynitrides, the interface's own dipole and the other properties are unchecked.", "properties": {"barrier for holes": {"bar": "missed, with an error in a change of 0.63 eV, where 0.5 was allowed and predicting no change gives 1.03", "least_change_taken_as_resolved": "0.65 eV"}}, "failed": {"barrier for electrons": "an error in a change of 1.63 eV, against a bar of 0.50 and 1.60 for predicting no change"}}, "known_limit": "Against 12 measured cases on GaN and SiC, ten of this method's conduction edges were within about 0.8 eV, as often high as low. MgO's was about 3 eV too low, and that of an oxide of Al and Ti 1.5 eV too high. So a change in the barrier for electrons between insulators was no better than predicting none.", "caveats": ["By our own rule, a cell is partly crystallised if its cations' strongest Bragg peak is over half a perfect crystal's. Glassy ones have 0.15 to 0.4 of it, and some lie between.", "The hybrid's gaps of these glasses can miss those of real films by about 2 eV either way. Silica's is 9.9 eV against a measured 8.9 (Afanas'ev and Stesmans, 2000), and MgO's barriers on GaN are 2.3 eV for holes and 0.1 for electrons, against a measured 1.2 and 2.8 (Supardan and colleagues, 2019)."], "quench_ps": 14.1, "partly_crystallised": false, "density_g_cm3": 3.543, "optical_permittivity_zz": 2.874, "gap_ev": {"r2scan": 2.559, "hse06": 3.612, "dielectric_dependent_pbe0": 5.279, "dielectric_dependent_pbe0_with_vibrations": 5.058}, "cations": {"Ga": {"anions_around": 4.034, "median_bond_angstrom": 1.882}, "Si": {"anions_around": 4.0, "median_bond_angstrom": 1.645}}, "largest_force_left_ev_angstrom": 0.04, "structure_from_learned_potential": {"lattice_angstrom": [[12.071, 0.0, 0.0], [0.0, 12.071, 0.0], [0.0, 0.0, 12.071]], "sites_fractional": [["O", 0.1681, 0.8397, 0.8893], ["O", 0.4827, 0.3793, 0.2399], ["N", 0.5491, 0.2448, 0.8521], ["O", 0.2634, 0.3899, 0.1714], ["O", 0.7, 0.4624, 0.137], ["O", 0.9776, 0.2883, 0.4066], ["O", 0.1345, 0.2832, 0.009], ["Si", 0.9314, 0.5934, 0.3743], ["N", 0.3881, 0.7251, 0.4348], ["O", 0.75, 0.302, 0.0032], ["O", 0.5149, 0.885, 0.049], ["N", 0.2111, 0.6163, 0.9952], ["N", 0.2565, 0.7554, 0.6633], ["N", 0.7715, 0.2251, 0.7041], ["Ga", 0.0464, 0.1599, 0.9698], ["O", 0.8826, 0.9329, 0.5254], ["Ga", 0.6357, 0.9676, 0.0024], ["Ga", 0.4779, 0.3723, 0.8367], ["Si", 0.2156, 0.6155, 0.6463], ["Si", 0.0738, 0.9331, 0.8517], ["O", 0.9199, 0.1463, 0.8689], ["Si", 0.5359, 0.4178, 0.3596], ["Si", 0.578, 0.542, 0.6765], ["Ga", 0.5873, 0.9095, 0.713], ["Si", 0.9204, 0.2603, 0.2903], ["Si", 0.6741, 0.633, 0.8885], ["Ga", 0.7977, 0.3673, 0.649], ["O", 0.8854, 0.4748, 0.018], ["N", 0.0924, 0.8847, 0.489], ["Ga", 0.1119, 0.3692, 0.1445], ["Ga", 0.4002, 0.0377, 0.6373], ["Ga", 0.2968, 0.8378, 0.7933], ["O", 0.3558, 0.182, 0.575], ["O", 0.9086, 0.1246, 0.2865], ["Si", 0.7599, 0.453, 0.2569], ["Si", 0.8195, 0.8969, 0.641], ["Ga", 0.228, 0.5984, 0.1484], ["N", 0.0686, 0.9261, 0.713], ["O", 0.4387, 0.4972, 0.4083], ["O", 0.3311, 0.1523, 0.9226], ["Si", 0.8862, 0.6926, 0.7933], ["N", 0.1312, 0.0557, 0.897], ["Ga", 0.0488, 0.7848, 0.2031], ["N", 0.6617, 0.4785, 0.3561], ["Si", 0.7581, 0.4345, 0.0183], ["O", 0.3937, 0.7778, 0.888], ["Ga", 0.4146, 0.095, 0.0529], ["N", 0.6759, 0.4603, 0.6175], ["O", 0.1482, 0.0973, 0.5109], ["N", 0.868, 0.5434, 0.2591], ["Si", 0.5104, 0.8019, 0.9431], ["Ga", 0.1931, 0.2181, 0.5953], ["O", 0.8774, 0.789, 0.6955], ["Ga", 0.9435, 0.5666, 0.1234], ["Ga", 0.2105, 0.9729, 0.4385], ["O", 0.3857, 0.2423, 0.1025], ["O", 0.7781, 0.919, 0.0466], ["O", 0.3338, 0.2373, 0.321], ["O", 0.5371, 0.3069, 0.4394], ["Si", 0.2119, 0.9687, 0.1858], ["O", 0.4472, 0.8738, 0.6722], ["O", 0.0872, 0.5147, 0.1553], ["Ga", 0.3671, 0.8125, 0.5568], ["Ga", 0.2866, 0.2858, 0.9909], ["O", 0.1469, 0.3451, 0.5326], ["O", 0.2941, 0.5603, 0.5527], ["O", 0.4765, 0.48, 0.7404], ["O", 0.8661, 0.5754, 0.7362], ["Ga", 0.6424, 0.2073, 0.9706], ["Ga", 0.863, 0.7956, 0.0027], ["O", 0.261, 0.9151, 0.303], ["O", 0.9793, 0.1461, 0.6493], ["O", 0.3468, 0.4027, 0.9144], ["O", 0.5139, 0.6114, 0.5773], ["O", 0.313, 0.0167, 0.1183], ["Si", 0.9879, 0.0473, 0.2113], ["O", 0.0833, 0.6429, 0.6103], ["O", 0.5774, 0.6878, 0.9656], ["Ga", 0.961, 0.8597, 0.4112], ["O", 0.0298, 0.5037, 0.4182], ["Si", 0.0237, 0.383, 0.4902], ["O", 0.9543, 0.9124, 0.919], ["O", 0.9641, 0.9203, 0.2604], ["Si", 0.2421, 0.1032, 0.8282], ["O", 0.1673, 0.7017, 0.2552], ["O", 0.9594, 0.0794, 0.078], ["O", 0.6274, 0.6348, 0.7615], ["Si", 0.3673, 0.3158, 0.2169], ["O", 0.6849, 0.5017, 0.9242], ["Ga", 0.0359, 0.016, 0.5896], ["O", 0.2195, 0.5352, 0.7512], ["N", 0.8491, 0.6154, 0.4865], ["Ga", 0.9394, 0.5623, 0.6061], ["O", 0.0028, 0.2838, 0.1884], ["Ga", 0.4087, 0.2379, 0.4491], ["O", 0.8267, 0.0068, 0.7236], ["O", 0.6917, 0.8706, 0.6181], ["N", 0.9354, 0.4063, 0.596], ["O", 0.5495, 0.0637, 0.6804], ["N", 0.9778, 0.7177, 0.078], ["O", 0.0115, 0.7006, 0.8372], ["O", 0.5637, 0.1021, 0.059], ["O", 0.5923, 0.8836, 0.8623], ["Ga", 0.7219, 0.5325, 0.4879], ["Ga", 0.0974, 0.7122, 0.9604], ["Ga", 0.6304, 0.1798, 0.7391], ["Ga", 0.2665, 0.5337, 0.8891], ["O", 0.7145, 0.078, 0.917], ["Ga", 0.311, 0.7385, 0.3023], ["O", 0.122, 0.0667, 0.2254], ["N", 0.7913, 0.7104, 0.8966], ["Si", 0.8771, 0.135, 0.7339], ["O", 0.2159, 0.2038, 0.745], ["O", 0.1397, 0.88, 0.1196], ["O", 0.9692, 0.7231, 0.3393], ["Si", 0.4089, 0.5973, 0.4902], ["Ga", 0.8565, 0.0299, 0.962], ["O", 0.3096, 0.0025, 0.7645], ["O", 0.3624, 0.6392, 0.2022], ["Ga", 0.1049, 0.8037, 0.6268], ["O", 0.3427, 0.9617, 0.5149], ["O", 0.8036, 0.3236, 0.2747]]}, "structure_after_r2scan": {"lattice_angstrom": [[11.973, 0.0, -0.226], [0.0, 11.939, 0.284], [-0.226, 0.284, 12.173]], "sites_fractional": [["O", 0.1734, 0.8382, 0.8937], ["O", 0.4719, 0.393, 0.2442], ["N", 0.5487, 0.2395, 0.8568], ["O", 0.2621, 0.3658, 0.1513], ["O", 0.6991, 0.4625, 0.1337], ["O", 0.9869, 0.2915, 0.4009], ["O", 0.1293, 0.2846, 0.0005], ["Si", 0.9275, 0.6027, 0.3738], ["N", 0.3797, 0.7311, 0.4405], ["O", 0.7545, 0.2917, 0.0179], ["O", 0.5176, 0.8647, 0.0483], ["N", 0.2084, 0.6064, 0.0047], ["N", 0.2514, 0.7595, 0.6652], ["N", 0.7654, 0.2207, 0.6974], ["Ga", 0.0454, 0.1601, 0.9587], ["O", 0.8565, 0.9224, 0.5057], ["Ga", 0.6334, 0.9564, 0.9984], ["Ga", 0.4735, 0.3668, 0.8372], ["Si", 0.2154, 0.6181, 0.6517], ["Si", 0.0781, 0.9343, 0.8516], ["O", 0.9194, 0.139, 0.8544], ["Si", 0.5304, 0.4274, 0.3621], ["Si", 0.5797, 0.5393, 0.6736], ["Ga", 0.5878, 0.9025, 0.7161], ["Si", 0.9191, 0.2658, 0.2888], ["Si", 0.6807, 0.6241, 0.8844], ["Ga", 0.7943, 0.3632, 0.6409], ["O", 0.8919, 0.4689, 0.0314], ["N", 0.08, 0.8997, 0.493], ["Ga", 0.1033, 0.3678, 0.1293], ["Ga", 0.4002, 0.0371, 0.6454], ["Ga", 0.2984, 0.8354, 0.7954], ["O", 0.3641, 0.1873, 0.58], ["O", 0.906, 0.1289, 0.282], ["Si", 0.7542, 0.4605, 0.2578], ["Si", 0.8134, 0.8902, 0.6277], ["Ga", 0.2262, 0.6001, 0.1572], ["N", 0.0743, 0.9311, 0.7141], ["O", 0.4339, 0.4992, 0.4185], ["O", 0.3303, 0.1582, 0.9335], ["Si", 0.8915, 0.6876, 0.7871], ["N", 0.1345, 0.0572, 0.8961], ["Ga", 0.0436, 0.7936, 0.1995], ["N", 0.6556, 0.4907, 0.351], ["Si", 0.7638, 0.4265, 0.025], ["O", 0.3948, 0.7553, 0.8873], ["Ga", 0.4194, 0.0936, 0.0588], ["N", 0.6764, 0.4645, 0.6115], ["O", 0.155, 0.108, 0.5127], ["N", 0.8622, 0.5535, 0.2595], ["Si", 0.5131, 0.7847, 0.9446], ["Ga", 0.2042, 0.2266, 0.595], ["O", 0.8865, 0.7855, 0.6841], ["Ga", 0.9468, 0.5668, 0.1318], ["Ga", 0.2058, 0.9804, 0.4414], ["O", 0.4094, 0.2403, 0.1076], ["O", 0.7806, 0.912, 0.0368], ["O", 0.3407, 0.2284, 0.3218], ["O", 0.5423, 0.31, 0.4385], ["Si", 0.2082, 0.9778, 0.189], ["O", 0.4429, 0.8698, 0.6801], ["O", 0.0912, 0.5095, 0.1697], ["Ga", 0.3625, 0.8149, 0.561], ["Ga", 0.2882, 0.2919, 0.0046], ["O", 0.1494, 0.355, 0.5343], ["O", 0.2932, 0.5625, 0.5629], ["O", 0.4788, 0.4716, 0.7332], ["O", 0.8724, 0.5693, 0.7344], ["Ga", 0.6432, 0.2021, 0.9773], ["Ga", 0.8665, 0.7918, 0.9916], ["O", 0.249, 0.9188, 0.3102], ["O", 0.972, 0.1493, 0.6367], ["O", 0.3549, 0.4064, 0.9224], ["O", 0.5138, 0.6179, 0.5777], ["O", 0.3188, 0.0199, 0.133], ["Si", 0.9838, 0.0578, 0.2042], ["O", 0.0812, 0.6428, 0.6117], ["O", 0.5873, 0.6716, 0.9649], ["Ga", 0.9518, 0.8672, 0.4062], ["O", 0.0279, 0.5123, 0.4186], ["Si", 0.0232, 0.3865, 0.4869], ["O", 0.9572, 0.9116, 0.9144], ["O", 0.9612, 0.928, 0.2534], ["Si", 0.248, 0.1071, 0.8336], ["O", 0.1635, 0.7061, 0.2519], ["O", 0.9536, 0.0857, 0.0694], ["O", 0.6279, 0.6293, 0.7598], ["Si", 0.3729, 0.3076, 0.2158], ["O", 0.6962, 0.4907, 0.9203], ["Ga", 0.0438, 0.0265, 0.5905], ["O", 0.2242, 0.5413, 0.7622], ["N", 0.8476, 0.6241, 0.483], ["Ga", 0.9381, 0.5611, 0.6033], ["O", 0.9921, 0.2897, 0.1824], ["Ga", 0.4165, 0.236, 0.4515], ["O", 0.8245, 0.9997, 0.7082], ["O", 0.6842, 0.8559, 0.6229], ["N", 0.9305, 0.4045, 0.586], ["O", 0.5518, 0.0582, 0.688], ["N", 0.9814, 0.7171, 0.0764], ["O", 0.0174, 0.6986, 0.8355], ["O", 0.5703, 0.0862, 0.0602], ["O", 0.5905, 0.8738, 0.8649], ["Ga", 0.7187, 0.5422, 0.4828], ["Ga", 0.0987, 0.7092, 0.9633], ["Ga", 0.6342, 0.1696, 0.7552], ["Ga", 0.2776, 0.5428, 0.8988], ["O", 0.7084, 0.0769, 0.9056], ["Ga", 0.3048, 0.7432, 0.3067], ["O", 0.1196, 0.0794, 0.2192], ["N", 0.7968, 0.7058, 0.8864], ["Si", 0.8729, 0.1294, 0.7204], ["O", 0.2243, 0.2081, 0.7442], ["O", 0.1349, 0.8933, 0.1191], ["O", 0.9695, 0.7322, 0.3372], ["Si", 0.4043, 0.6001, 0.4958], ["Ga", 0.8553, 0.0275, 0.9528], ["O", 0.3171, 0.0051, 0.7766], ["O", 0.3603, 0.6388, 0.2177], ["Ga", 0.0952, 0.8062, 0.6303], ["O", 0.3404, 0.9678, 0.52], ["O", 0.8002, 0.3303, 0.2836]]}, "run_times": ["r²SCAN and HSE06 on the channel's crystal in our DFT code (8 atoms): 8 s on 16 vCPUs (Intel Xeon).", "melt, quench and vibrations of the glass with PET-MAD, 6 runs (122 atoms): 2,170 to 2,430 s each on 4 vCPUs (AMD EPYC).", "r²SCAN relaxation of the glass in our DFT code, 6 runs (122 atoms): 213 to 1,553 s each on 16 vCPUs (AMD EPYC, Intel Xeon).", "levels of the glass in our DFT code, once with HSE06 and twice with dielectric-dependent PBE0, 6 runs (122 atoms): 435 to 657 s each on 16 vCPUs (AMD EPYC, Intel Xeon).", "melt and quench of the insulator on the channel with PET-MAD, 10 runs (294 atoms): 755 to 1,764 s each on 16 vCPUs (AMD EPYC, Intel Xeon).", "r²SCAN relaxation of the stack in our DFT code, 10 runs (390 atoms): 219 to 410 s each on 16 vCPUs (AMD EPYC, Intel Xeon)."]}